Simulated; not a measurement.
{"step": "Al(CH3)3F* + RuF4* → Al(CH3)2F* + Ru(CH3)F4*", "face": "RuAl(100)", "about": "Part of a network of reactions for the thermal atomic layer deposition of RuAl on itself. The slab was cut from the crystal at rev-vdW-DF2's lattice (a = 2.993 Å), and is 8.8 Å thick, with its lowest 57% of atoms held and Al outermost. In rev-vdW-DF2 it had the lowest surface energy of 8 endings of 5 low-index faces that aren't polar, each in its smallest cell, at chemical potentials midway between those of the film's equilibria with its two neighbouring solids. In rev-vdW-DF2's tests of this slab with Cl, CO and an adatom, a finer k-mesh than the energies' moved an energy of adsorption by up to 0.02 eV (0.9%), a wider cell (where the site was the same) by 0.02 eV (0.9%), and more held layers by 0.02 eV (1.2%), where the percentages are of those energies' mean size.", "method": "Plane-wave PAW DFT in our DFT code. rev-vdW-DF2 made the structures and vibrations, from starts that learned potentials proposed, and r²SCAN+rVV10, optB88-vdW and RPBE are single points on those structures. optB88-vdW is close kin to rev-vdW-DF2, so their agreement shows little, and RPBE has no dispersion, so it binds large fragments too weakly. A star marks what is adsorbed. Each fragment is alone in its cell on a clean face, where a film that grows is crowded and rough. Energies are electronic, with no zero-point energy unless they say so. The slab is Al72Ru54, with its lowest 72 atoms held, in a cell of 1.61 nm² by 27.5 Å, with a dipole correction. Its k-mesh is 2×2 shifted for structures and 3×3 for energies, which are extrapolated from a Gaussian smearing of 0.2 eV. Each energy had a search for lower electronic states. rev-vdW-DF2's also tested for a magnet, and the other methods have spin only where it found one. Wavenumbers are with the slab held still, so by the reduced mass the stretch of a bond to one of its atoms is too low, by up to about half where that atom is much the lighter. Reactants and products are each at their lowest found, and apart, from runs that aren't among those timed here. Atoms count as bonded within 1.22 times the sum of their covalent radii plus 0.1 Å, and hollows of different stacking aren't told apart.", "search": "The learned potential PET-MAD began 36 scans and 80 guesses with the bonds half made, and refined the lowest, which it also tried at 24 other places. Another learned potential climbed from 32 copies of the lowest tops. DFT tried 1 of the lowest paths, and a lower one may exist. Moves between sites and conformers are taken to be faster than the step. One calculator jumped between all these structures, which is the likely cause of any warning on its trajectory's energy.", "known_errors": ["Against 15 barriers of small molecules on Ru, Rh, Ir and NiAl, derived from measurements (three are those of functionals that match molecular beams, one of them RPBE), the mean absolute error was 0.41 eV (46% of the mean size) in rev-vdW-DF2, 0.50 (55%) in r²SCAN+rVV10, 0.35 (39%) in optB88-vdW and 0.16 (18%) in RPBE. On average rev-vdW-DF2 put the 7 from the gas 0.56 eV (77%) too low, the 5 splittings on the surface 0.29 eV (31%) too low and the 3 recombinations 0.28 eV (22%) too high. In rev-vdW-DF2, 29 differences between them of over 0.2 eV (0.87 on average) were 58% off, and 86% had the right sign. So rev-vdW-DF2 missed our pass mark (0.2 eV and 25%, with differences under 50% off and 85% right in sign). RPBE met it. Trends between faces are barely tested. No measured case had a halogen, a precursor or a large ligand, or was on Mo or a silicide.", "In all 26 whole reactions that were checked against tabulated enthalpies (of metal halides, carbonyls and RuO₄), all four methods put the way from the gaseous precursor to the film too far uphill, by a mean 1.6 to 1.9 eV a molecule (47% to 57% of the mean size). Their spread doesn't show this error, and how it's shared among the steps is unknown.", "A random 162 steps were searched again on PET-MAD alone, about three times as hard and from another seed. In rev-vdW-DF2 its top was over 0.1 eV lower (about 14% of a typical barrier) in 24, and that much higher in 11. Only 10 of the lower ones were converged saddles that lead to the products, and those were at most 0.5 eV lower.", "As a test of the program alone, VASP made r²SCAN+rVV10 single points on the same structures for 1099 steps of smaller fragments without spin. Its barriers differed from our DFT code's by a mean 0.004 eV (0.6% of their mean size), and by at most 0.03."], "outcome": "On the lowest proposed path DFT couldn't converge this step's saddle, so the barrier is only an estimate, which may be too high or too low. The top is no stationary point: DFT relaxed it with its reacting coordinates held where PET-MAD's path was highest, and with springs on any other bond within the adsorbate that was about to part. Its distances from the slab were held too, as a first relaxation slid away from that point or was otherwise unsound. ", "reaction_energy_eV": {"rev-vdW-DF2": 0.1, "r²SCAN+rVV10": 0.19, "optB88-vdW": 0.06, "RPBE": -0.16, "range": "0.35 eV, 275% of their mean size (0.13 eV without RPBE)", "signs": "differ, but only by RPBE's"}, "in_rev-vdW-DF2": {"apart": {"Al(CH3)3F*": "Al to 4 Al and 1 Ru; C to 1 Al (×3); F to 1 Al", "RuF4*": "Ru to 4 Al and 1 Ru; F to 1 Al (×4)", "Al(CH3)2F*": "Al to 4 Al and 1 Ru; C to 1 Al; F to 1 Al", "Ru(CH3)F4*": "Ru to 4 Al; F to 1 Al (×4)"}, "at_the_top": {"bonds_to_the_slab_Å": {"F14–Al(s)": [1.75], "Ru15–Al(s)": [2.67, 2.67, 2.81, 2.84], "Ru15–Ru(s)": [3.07], "F16–Al(s)": [1.78], "F17–Al(s)": [1.78], "F18–Al(s)": [1.86], "F19–Al(s)": [1.78]}, "own_bonds_Å": {"Al1–C2": 2.07, "Al1–C6": 1.97, "Al1–C10": 2.05, "Al1–F14": 2.13, "H5–Ru15": 2.01, "Ru15–F16": 2.1, "Ru15–F17": 2.13, "Al1–F18": 2.08, "Ru15–F18": 2.17, "Ru15–F19": 2.1}, "bader_charge_e": -3.66, "bader_charges_e": {"Al1": 2.36, "C2": -0.61, "C6": -0.67, "C10": -0.67, "F14": -0.94, "Ru15": 0.5, "F16": -0.82, "F17": -0.83, "F18": -0.88, "F19": -0.82}, "work_function_eV": {"clean": 3.39, "with_it": 4.47}, "d_band_centre_of_the_bonded_atoms_when_clean_eV": -1.23, "largest_move_of_a_slab_atom_Å": 0.17, "wavenumbers_cm-1": "21i 49 62 72 86 95 112 119 128 147 162 171 175 183 185 208 214 232 252 265 289 355 360 368 384 391 448 453 467 470 498 502 531 576 617 650 664 701 746 1043 1184 1253 1323 1397 1406 1410 1418 1428 2578 2853 2915 2923 2942 2963 2973 2986 2998", "structure_Å": "Al1 0.00 0.00 3.31; C2 -0.71 1.73 4.20; H3 0.16 2.33 4.52; H4 -1.23 1.38 5.11; H5 -1.45 2.52 3.86; C6 -0.33 -1.42 4.63; H7 0.25 -2.34 4.46; H8 -0.12 -1.09 5.66; H9 -1.40 -1.72 4.62; C10 1.91 0.38 2.68; H11 1.92 1.28 2.04; H12 2.33 -0.53 2.20; H13 2.61 0.63 3.50; F14 0.08 -1.58 1.88; Ru15 -1.62 2.48 1.86; F16 0.45 2.85 1.84; F17 -3.75 2.39 1.94; F18 -1.55 0.32 1.95; F19 -1.76 4.58 1.90; Al(s) 0.31 -1.61 0.15; Ru(s) -1.77 2.61 -1.21; Al(s) -1.75 4.73 0.13; Al(s) -3.87 2.58 0.17; Al(s) -1.71 0.47 0.11; Al(s) 0.37 2.60 0.08"}}, "notes": ["Whatever has over nine atoms other than H is in a wider cell than the rest. Each energy is taken against its own cell's clean slab."], "run_times": ["a search for a fragment's poses with the learned potential PET-MAD (140 atoms): 1,012 s on 16 vCPUs (AMD EPYC).", "a search for a step's saddles with the learned potential PET-MAD (145 atoms): 5,768 s on 16 vCPUs (AMD EPYC).", "rev-vdW-DF2 search for a saddle and its ends in our DFT code, with the learned potential PET-MAD choosing the steps (145 atoms): 9,980 s on 16 vCPUs (Intel Xeon).", "rev-vdW-DF2 relaxation of a slab in our DFT code (126 atoms): 84 s on 16 vCPUs (AMD EPYC).", "rev-vdW-DF2 single point on a slab in our DFT code, with a search for lower electronic states, 3 runs (126 to 145 atoms): 52 to 544 s each on 16 vCPUs (AMD EPYC).", "r²SCAN+rVV10 single point on a slab in our DFT code, with a search for lower electronic states, 2 runs (126 to 145 atoms): 308 to 325 s each on 16 vCPUs (AMD EPYC, Intel Xeon).", "optB88-vdW single point on a slab in our DFT code, with a search for lower electronic states, 2 runs (126 to 145 atoms): 91 to 93 s each on 16 vCPUs (AMD EPYC).", "RPBE single point on a slab in our DFT code, with a search for lower electronic states, 2 runs (126 to 145 atoms): 63 to 151 s each on 16 vCPUs (AMD EPYC, Intel Xeon).", "searches for saddles and their ends with a learned potential, and not DFT (145 atoms): 49 s on one shared H100.", "rev-vdW-DF2 relaxation of a held top in our DFT code, with the learned potential PET-MAD choosing the steps (145 atoms): 219 s on 16 vCPUs (Intel Xeon).", "rev-vdW-DF2 force constants of an adsorbate by finite differences in our DFT code, 4 runs (145 atoms): 734 to 2,837 s each on 16 vCPUs (AMD EPYC, Intel Xeon)."]}